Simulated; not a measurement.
{"formula": "Ag6InSb", "space_group": "Pmm2", "property": "orbital make-up of the electronic states", "method": {"name": "r²SCAN, with Löwdin's projections of the states", "program": "our DFT code", "known_error": "In our tests on 61 crystals, our DFT code and VASP agreed within 0.05 eV on a centre and 1 point on a share nine times in ten, but another choice of orbitals often changes a share by 10 to 60% of itself, and typically moves a centre by 0.1 eV, or by 0.3 for an early metal's d and 0.7 for a metal's p."}, "notes": ["Our DFT code projects the states on free atoms' orbitals, made orthogonal by Löwdin's method, and our own script averages over energy, so counts and shares are approximate.", "A shell's centre is the mean energy of the middle 80% of its filled states, over all its element's atoms, and its marks are the means around their 10% and 90% points. Its count includes its share of the bonds, so a formally empty shell has one too.", "Energies are from the Fermi level, and states are counted down to −12 eV, or −17 for In 5s, In 5p, Sb 5s and Sb 5p. A shell may have gaps between its marks, so its centre is a mean and needn't be a level. Weight in a distant band can pull a mark far out, and the centre too.", "Densities of states are of both spins, and are converged to about 5%, except beside narrow peaks and in dips. Those at the Fermi level are averaged over about 0.1 eV, so beside a steep edge they take in its tail.", "The rest of the states lies in shells that aren't named, such as most elements' outer s, or in no orbital, as between the atoms. Most metals' empty p shells aren't projected on, so their neighbours' counts and shares take in part of that weight.", "These states are calculated without spin–orbit coupling, which would split In 5p and Sb 5p."], "structure": {"cell": {"a": 4.779, "b": 6.038, "c": 5.237}, "sites": [["Ag", "1a", 0, 0, 0], ["Ag", "1d", 0.5, 0.5, 0.3464], ["Ag", "2g", 0, 0.2548, 0.5191], ["Ag", "2h", 0.5, 0.2553, 0.8425], ["In", "1b", 0, 0.5, 0.011], ["Sb", "1c", 0.5, 0, 0.3476]], "relaxed_in": "r²SCAN", "starting_structure": "a calculated one, made by putting other elements into a structure from the Materials Project or the Crystallography Open Database and relaxing it with the learned potential PET-OMat"}, "values": {"filled_shells": {"Ag 4d": {"electrons_per_atom": 9.8, "centre_eV": -5.02, "lower_mark_eV": -6.1, "upper_mark_eV": -3.8}, "In 5s": {"electrons_per_atom": 1.4, "centre_eV": -5.93, "lower_mark_eV": -8.0, "upper_mark_eV": -1.3}, "In 5p": {"electrons_per_atom": 2.7, "centre_eV": -3.09, "lower_mark_eV": -6.3, "upper_mark_eV": -0.5}, "Sb 5s": {"electrons_per_atom": 1.8, "centre_eV": -9.48, "lower_mark_eV": -10.9, "upper_mark_eV": -2.5}, "Sb 5p": {"electrons_per_atom": 3.9, "centre_eV": -3.56, "lower_mark_eV": -6.5, "upper_mark_eV": -0.7}}, "states_at_the_fermi_level_per_eV_per_atom": 0.27, "mean_states_per_eV_per_atom_in_ranges_from_the_fermi_level": {"−1.5 to 0 eV": 0.31, "−0.3 to 0 eV": 0.27, "0 to 0.3 eV": 0.26, "0 to 1.5 eV": 0.24}, "shares_at_the_fermi_level_percent": {"In 5p": 27, "Sb 5p": 24, "Ag 4d": 14, "In 5s": 4, "Sb 5s": 2, "the rest": 29}, "states_at_the_fermi_level_per_eV_per_atom_of_its_element": {"Ag 4d": 0.048, "In 5s": 0.083, "In 5p": 0.58, "Sb 5s": 0.045, "Sb 5p": 0.52}}, "ground_state": {"method": "r²SCAN", "program": "our DFT code", "energy_above_hull_meV_per_atom": 59, "magnetic_order": "none"}, "notes_on_the_results": {"notes": ["Within 1.5 eV of the Fermi level the density of states, per eV and atom and averaged over about 0.1 eV, is highest (0.38) at −0.80 eV. Within 1.5 eV of the Fermi level it is lowest (0.20) at +0.45 eV."]}, "run_times": {"this_property": ["Our DFT code, r²SCAN single point with density of states (8 atoms, 336 k-points, 2,002-point k-mesh for the density of states): 45 s on 16 vCPUs (AMD EPYC)."]}}